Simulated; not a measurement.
{"formula": "Ag4AuSb", "space_group": "Pm", "property": "band gap", "method": {"name": "HSE06, without phonons or spin–orbit coupling, but for the values that name the coupling", "program": "dft", "known_error": "In our tests HSE06 closed several narrow gaps, of up to 0.3 eV, and an optical one of 0.75 eV. A zero can also be false where the real crystal has a lower symmetry."}, "notes": ["The remaining notes are on the crystal's structure and ground state.", "The crystal's structure is within 0.1 Å of space group Amm2."], "structure": {"cell": {"a": 3.036, "b": 4.755, "c": 8.022, "beta": 100.43}, "sites": [["Ag", "1a", 0, 0, 0], ["Ag", "1a", 0.3056, 0, 0.6314], ["Ag", "1b", 0.1064, 0.5, 0.2161], ["Ag", "1b", 0.756, 0.5, 0.5257], ["Au", "1a", 0.6531, 0, 0.3162], ["Sb", "1b", 0.4218, 0.5, 0.8589]], "relaxed_in": "r²SCAN", "starting_structure": "a calculated one from the Alexandria database"}, "values": {"band_gap_eV": 0.0, "band_gap_with_spin_orbit_eV": 0.0}, "ground_state": {"method": "r²SCAN", "program": "dft", "energy_above_hull_meV_per_atom": 89, "band_gap_eV": 0.0, "band_gap_with_spin_orbit_eV": 0.0, "magnetic_order": "none"}, "notes_on_the_results": {"notes": ["When HSE06 is made self-consistent with spin–orbit coupling, there is still no gap."]}, "run_times": {"this_property": ["HSE06 single point with band energies (6 atoms, 150 k-points, bands at 9 k-points): 24 s on 16 vCPUs (AMD EPYC).", "r²SCAN+SOC single point with band energies (6 atoms, 240 k-points, with a search for the band edges over many further k-points): 17 s on 16 vCPUs (AMD EPYC).", "HSE06+SOC single point with band energies (6 atoms, 150 k-points, bands at 5 k-points): 4.4 min on 16 vCPUs (AMD EPYC).", "Together these used 82 vCPU-minutes."]}}